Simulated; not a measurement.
{"formula": "NpIr2Si2", "space_group": "P4/nmm", "property": "Mössbauer parameters", "of": {"nucleus": "193Ir"}, "method": {"name": "r²SCAN", "program": "dft", "known_error": "These runs use the DFT code's usual PAW data, as the ground state did."}, "notes": ["The hyperfine field rests on the calculated magnetic order, leaves out its orbital and dipolar parts, which can be as large, and isn't given as a value. It has hardly been tested at this nucleus, and may be several times off.", "Spin–orbit coupling is left out, which can move the gradients at and beside Np and Ir. In our tests it moved some heavy elements' by next to nothing, and Bi's in Bi₂Se₃ by over half.", "The gradients are those of the magnetic state, whose order, uneven filling of the orbitals or slight distortion can give a site a gradient or an asymmetry that the structure's symmetry forbids.", "The remaining notes are on the crystal's structure and ground state.", "A partly filled 5f shell has several states in r²SCAN, and a calculation can end in one that is up to 0.1 eV per atom above the lowest, with another gap and another ranking of the magnetic orders. In our tests, r²SCAN's volumes for metals with moments on uranium, plutonium or americium ran from 6% too small to 15% too large.", "The ground state's moments on neptunium are the spins alone, without the orbital moments that spin–orbit coupling brings. The real moments on neptunium, and their order, may be quite different, and in many such metals they vanish.", "DFT can miss strong correlation in the 5f bands of neptunium, so the real states at the Fermi level may be quite different.", "r²SCAN can give a metal moments that are too large, or that the real one lacks, and can choose the wrong order."], "caution": "The crystal's structure or ground state is in some doubt; see the notes after the results.", "structure": {"origin_choice": 2, "cell": {"a": 4.143, "c": 9.844}, "sites": [["Np", "2c", 0.25, 0.25, 0.2563], ["Ir", "2a", 0.75, 0.25, 0], ["Ir", "2c", 0.25, 0.25, 0.6277], ["Si", "2b", 0.75, 0.25, 0.5], ["Si", "2c", 0.25, 0.25, 0.8699]], "relaxed_in": "r²SCAN", "starting_structure": "a calculated one from the Materials Project"}, "values": {"sites": {"Ir1": {"isomer_shift_mm_per_s": 0.04, "quadrupole_splitting_mm_per_s": 0.6, "Vzz_1e21_V_per_m2": 3.86, "asymmetry": 0.05, "Vzz_axis": "along c", "contact_hyperfine_field_T": null}, "Ir2": {"isomer_shift_mm_per_s": 1.37, "quadrupole_splitting_mm_per_s": -0.75, "Vzz_1e21_V_per_m2": -4.79, "asymmetry": 0.33, "Vzz_axis": "towards a neighbouring Si", "contact_hyperfine_field_T": null}}, "mean_isomer_shift_mm_per_s": 0.7}, "ground_state": {"method": "r²SCAN", "program": "dft", "energy_above_hull_meV_per_atom": null, "magnetic_order": "antiferromagnetic"}, "notes_on_the_results": {"notes": ["The parameters are for atoms at rest. Velocities are for the γ ray of 73 keV. The splitting has the sign of eQVzz, for the ground level's tabulated quadrupole moment Q of +751 mb (Stone, IAEA, INDC(NDS)-0833, 2021). A site's number counts its element's sites in the structure's order.", "At Ir1 the calculation gives a contact hyperfine field of size 4.4 T.", "At Ir2 the calculation gives a contact hyperfine field of size 7.3 T.", "By Löwdin's projections in the DFT code, Ir1's d orbitals hold 8.04 electrons, and dxy + dx²−y² − (dxz + dyz)/2 − dz² is −0.18, with z along the axis of Vzz; Ir2's d orbitals hold 8.07 electrons, and dxy + dx²−y² − (dxz + dyz)/2 − dz² is 0.00, with z along the axis of Vzz. These counts move charge from anions to cations, so they compare only between sites with like neighbours, and to about 0.03 electron. A positive imbalance makes Vzz more positive, but uneven p orbitals, which aren't counted, often outweigh it.", "The isomer shift is against Ir metal, from the density at the nucleus by a straight line that is fitted to the measured shifts of 7 sites. So few sites make the known error itself unsure, and five of them are complex ions, which we calculated in salts of our own choice.", "The remaining notes are on the crystal's structure and ground state.", "In its magnetic order, a distortion strains the crystal by up to 1.1% and shifts atoms by up to 0.02 Å, which is averaged out in the structure that is given.", "We don't give the energy above the hull, which is in doubt."]}, "run_times": {"this_property": ["r²SCAN single point with electric field gradients (20 atoms, 540 k-points, spin-polarised): 4.5 min on 16 vCPUs (Intel Xeon).", "r²SCAN single point with electric field gradients on a coarser k-mesh as a check (20 atoms, 252 k-points, spin-polarised): 1.7 min on 16 vCPUs (Intel Xeon).", "r²SCAN single point (20 atoms, 252 k-points, spin-polarised): 5.7 min on 16 vCPUs (AMD EPYC).", "Together these used 3.2 vCPU-hours."]}}